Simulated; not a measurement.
{"formula": "Pd5GaAs", "space_group": "P4/mmm", "property": "Raman spectrum", "method": {"name": "harmonic modes at Γ, from force constants by perturbation theory in r²SCAN", "program": "The DFT code, with our own scripts for the modes and their symmetries", "known_error": "In our tests on 8 metals, half of 23 measured Raman lines were met within 2.1%, but three were 13 to 15% off."}, "notes": ["The lines' areas aren't calculated.", "The k-points can move a metal's low modes far: in our tests a denser mesh raised one by half in one metal, and made a large imaginary one real in another."], "caution": "Some of these results are doubtful; see the notes after them.", "values": {"lines_allowed_by_symmetry": 4, "strongest_line_cm-1": null, "strongest_line_percent_of_area": null, "strongest_line_efficiency_1e-9_per_cm_per_sr": null, "total_efficiency_1e-9_per_cm_per_sr": null, "lines": [{"frequency_cm-1": 82, "symmetry": "Eg", "kinetic_energy_and_motion": "Pd 100%"}, {"frequency_cm-1": 132, "symmetry": "B1g", "kinetic_energy_and_motion": "Pd 100%"}, {"frequency_cm-1": 147, "symmetry": "A1g", "kinetic_energy_and_motion": "Pd 100%"}, {"frequency_cm-1": 202, "symmetry": "Eg", "kinetic_energy_and_motion": "Pd 100%"}], "optical_modes_by_where_symmetry_allows_them": {"Raman": "A1g + B1g + 2Eg", "infrared": "3A2u + 4Eu", "neither Raman nor infrared": "B2u"}}, "structure": {"cell": {"a": 3.957, "c": 6.889}, "sites": [["Pd", "1a", 0, 0, 0], ["Pd", "4i", 0, 0.5, 0.2786], ["Ga", "1c", 0.5, 0.5, 0], ["As", "1b", 0, 0, 0.5]], "relaxed_in": "r²SCAN", "starting_structure": "a calculated one from the Materials Project"}, "ground_state": {"method": "r²SCAN", "program": "dft", "energy_above_hull_meV_per_atom": 0, "magnetic_order": "none"}, "notes_on_the_results": {"notes": ["In r²SCAN the crystal has no gap, so any laser would be in resonance.", "Its harmonic spectrum, by frozen waves, has a mode of 21i cm⁻¹ at A, so the crystal may distort at 0 K, and all of this is for the undistorted structure."]}, "run_times": {"this_property": ["r²SCAN DFPT Γ-point phonons with their ground state (7 atoms, 810 k-points): 9.8 min on 16 vCPUs (Intel Xeon)."]}}